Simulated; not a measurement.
{"formula": "Cu2MgSe2", "space_group": "R-3m", "property": "band gap under pressure", "method": {"name": "r²SCAN, from cells of slightly less and more volume with the shape and atoms relaxed, at 0 K", "program": "dft", "known_error": "In our tests of r²SCAN on nine mostly stiff crystals without moments, the gap's dE/d ln V was on average 1.0 eV from the measured one and its dE/dP 7 meV per GPa, though a soft crystal's error per GPa can be many times that."}, "notes": ["The remaining notes are on the crystal's structure and ground state.", "r²SCAN puts Cu's and Ag's filled d levels too high, so such a compound's gap is typically 0.6 to 1.1 eV too narrow, and can close."], "structure": {"cell": {"a": 3.939, "c": 20.081}, "sites": [["Cu", "6c", 0, 0, 0.135], ["Mg", "3a", 0, 0, 0], ["Se", "6c", 0, 0, 0.2557]], "relaxed_in": "r²SCAN", "starting_structure": "a calculated one from the Alexandria database"}, "values": {"gap_slope_with_pressure_meV_per_GPa": 61.0, "gap_slope_with_log_volume_eV": -4.57, "least_direct_gap_slope_with_log_volume_eV": -4.25, "hydrostatic_bulk_modulus_GPa": 74.9}, "ground_state": {"method": "r²SCAN", "program": "dft", "energy_above_hull_meV_per_atom": 71, "band_gap_eV": 0.76, "magnetic_order": "none"}, "notes_on_the_results": {"notes": ["With 2% less and more volume (steps of 0.02 in ln V), and the shape and atoms relaxed, the pressure changes by +1.57 and −1.43 GPa, which is a bulk modulus of 74.9 GPa. Each 1% of volume changes a by 0.38% and c by 0.24%.", "The r²SCAN gap changes by +89 meV when squeezed and by −93 meV when stretched, so dE/d ln V is −4.57 eV and dE/dP is 61.0 meV per GPa.", "The least direct gap changes by +86 meV when squeezed and by −84 meV when stretched, so its dE/d ln V is −4.25 eV and its dE/dP is 56.7 meV per GPa."]}, "run_times": {"this_property": ["r²SCAN relaxation in a fixed cell, 5 runs (5 atoms, 500 k-points): from 9 s to 14 s (both of those: 3 steps) on 4 vCPUs (AMD EPYC), summing to 58 s.", "r²SCAN single point with band energies, 3 runs (5 atoms, 256 k-points, bands at 47 k-points): 9 to 10 s each on 4 vCPUs (AMD EPYC), summing to 28 s.", "Together these used 5.7 vCPU-minutes."]}}